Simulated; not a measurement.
{"material": "amorphous Si₇₃Ca₂₇ oxynitride with 35% N", "family": "silicate glasses and oxynitrides", "design": {"base": "Si", "second": "Ca", "second_percent": 27, "third": null, "third_percent": 0, "fourth": null, "fourth_percent": 0, "nitrogen": 35}, "nominal_atomic_percent": {"Ca": 10.92, "N": 20.84, "O": 38.71, "Si": 29.53}, "method": "One cell of this glass, which learned potentials quenched from the melt and DFT then relaxed. One cell's values scatter about the glass's. Springs kept the hot anions from pairing. So fast a quench leaves more disorder than a real glass has, and the composition may really crystallise or unmix. VASP then calculated the cells in r²SCAN+rVV10 at one k-point, without spin. A cell counts as relaxed if no force is over 0.15 eV/Å. A learned potential proposes how the ions follow a strain or a field, and directions in which it slides are pinned. That can leave one cell's modulus a fifth too high. The moduli are Voigt's averages, an upper bound. Neighbours are counted within 1.32 times the cation's usual distance to its three nearest anions, and their means are over the cations. The mean bond length averages each kind of bond's median. The formation energy is from the elements' crystals and molecules, whose runs had their own cutoff and k-meshes, with no correction. The electrons' responses are plain r²SCAN's. The spectrum is of independent electrons on a finer mesh, with the empty bands raised by HSE06's shift. Tauc's line is fitted where α is 30,000 to 200,000 per cm, and no gap is given where it ends well below the cells' lowest transitions. The index is at 633 nm, from ε∞ in a finite field, with that spectrum's dispersion.", "check_against_measurements": {"summary": "Against measurements on dense films and bulk glasses of oxides and oxynitrides, this method's mean error, and its root-mean-square error in a change, were: density 1% low and 5% (45 cases); Young's modulus 18% low and 21% (29 cases); index 1% high and 3% (34 cases); dielectric constant κ 3% low and 37% (76 cases); Tauc gap 13% low and 23% (31 cases, and 1 with no value). Over amorphous materials of all sorts, they were 1% high and 2% for 50 bond lengths, and 1% high and 13% for 53 coordination numbers. No formation energy or thermal conductivity was compared.", "properties": {"density": {"bar": "met", "least_change_taken_as_resolved": "12%"}, "Young's modulus": {"bar": "missed, with an error in a change of 21% (23% among films), against a bar of 11% and 64% for predicting no change", "least_change_taken_as_resolved": "26%"}, "refractive index": {"bar": "missed, with an error in a change of 4.1% among films, against a bar of 3.5% and 19% for predicting no change", "least_change_taken_as_resolved": "7%"}, "dielectric constant κ": {"bar": "missed, with an error in a change of 37% (45% among films), against a bar of 15% and 90% for predicting no change", "least_change_taken_as_resolved": "45%"}, "Tauc gap": {"bar": "missed, with an error in a change of 23%, against a bar of 9% and 39% for predicting no change", "least_change_taken_as_resolved": "26%"}, "mean bond length": {"bar": "missed, with an error in a change of 2.7% among films, against a bar of 2% and 22% for predicting no change", "least_change_taken_as_resolved": "4%"}, "mean coordination number": {"bar": "missed, with an error in a change of 13% (15% among films), against a bar of 10% and 69% for predicting no change", "least_change_taken_as_resolved": "17%"}}}, "atoms_in_the_cell": {"Ca": 11, "N": 20, "O": 39, "Si": 29}, "density_g_per_cm3": 2.815, "youngs_modulus_gpa": 116.177, "mean_coordination": 4.675, "mean_bond_length_angstrom": 1.97, "formation_energy_ev_per_atom": -2.393, "bulk_modulus_gpa": 77.116, "shear_modulus_gpa": 46.511, "failures": [], "structure_from_the_learned_potential": {"cubic_cell_side_angstrom": 10.855, "positions_angstrom": {"Ca": [[8.918, 9.123, 4.752], [4.779, 6.874, 8.588], [8.428, 10.26, 0.097], [9.698, 7.572, 8.156], [5.71, 6.171, 4.192], [0.183, 2.676, 1.801], [7.917, 5.818, 1.206], [3.233, 4.832, 6.719], [9.816, 2.628, 5.134], [2.33, 8.541, 2.379], [1.122, 10.519, 5.574]], "N": [[9.084, 5.135, 6.963], [6.771, 9.335, 9.294], [7.717, 6.676, 5.497], [4.875, 0.685, 5.171], [9.991, 0.145, 8.768], [2.21, 5.251, 10.623], [10.358, 7.544, 6.044], [3.438, 8.739, 8.976], [5.99, 6.967, 10.696], [4.14, 0.392, 10.589], [0.244, 7.344, 1.673], [10.373, 6.114, 4.026], [1.668, 5.054, 2.541], [4.107, 8.84, 4.414], [2.095, 6.483, 8.088], [1.919, 0.172, 9.509], [1.515, 3.979, 5.202], [8.705, 7.801, 10.67], [6.148, 4.855, 7.204], [3.843, 6.655, 1.864]], "O": [[10.814, 9.457, 10.803], [6.311, 7.831, 2.338], [7.429, 6.902, 8.349], [7.284, 3.372, 0.961], [1.94, 1.348, 1.308], [8.674, 2.6, 3.208], [6.642, 9.809, 4.073], [8.494, 4.279, 9.596], [10.848, 2.169, 10.501], [2.515, 1.532, 6.141], [4.133, 0.248, 7.819], [7.513, 0.548, 7.54], [4.289, 6.848, 6.312], [3.937, 4.062, 0.95], [0.664, 8.908, 4.066], [2.352, 8.69, 6.449], [4.31, 9.002, 1.119], [7.06, 4.791, 3.048], [9.718, 2.652, 8.008], [0.737, 8.998, 8.279], [6.0, 2.337, 3.161], [9.788, 0.37, 5.951], [5.896, 9.416, 6.538], [3.344, 2.386, 3.815], [4.624, 2.721, 7.141], [4.263, 4.503, 8.99], [0.196, 7.001, 9.904], [8.352, 1.669, 10.126], [0.774, 1.584, 4.209], [2.797, 2.595, 9.838], [9.94, 4.788, 1.589], [2.078, 6.81, 4.708], [0.202, 4.715, 8.836], [4.385, 0.386, 2.494], [8.488, 9.3, 7.151], [8.573, 9.373, 2.456], [3.842, 4.994, 4.412], [6.242, 2.915, 9.339], [6.455, 10.346, 1.349]], "Si": [[5.293, 9.852, 5.053], [3.363, 7.826, 5.479], [7.215, 7.78, 9.835], [3.344, 4.016, 10.281], [0.037, 5.816, 2.357], [5.493, 3.704, 8.143], [2.289, 5.052, 4.134], [9.856, 1.735, 9.394], [4.095, 1.279, 6.596], [3.526, 10.38, 9.185], [6.928, 9.825, 7.728], [4.692, 1.514, 3.628], [9.367, 6.239, 5.502], [10.35, 7.845, 0.286], [9.058, 0.005, 7.323], [9.606, 4.266, 8.334], [1.24, 5.867, 9.389], [2.934, 5.367, 1.37], [2.189, 8.157, 8.038], [2.024, 2.431, 4.78], [0.473, 7.437, 4.707], [7.427, 5.86, 6.987], [5.083, 7.506, 1.156], [0.516, 10.156, 9.411], [7.291, 3.251, 2.684], [2.544, 1.235, 10.727], [7.55, 3.078, 10.26], [7.002, 9.318, 2.546], [4.818, 10.55, 1.092]]}}, "structure_relaxed_by_dft": {"cubic_cell_side_angstrom": 10.84, "positions_angstrom": {"Ca": [[8.907, 9.128, 4.749], [4.759, 6.865, 8.593], [8.412, 10.235, 0.085], [9.687, 7.561, 8.139], [5.711, 6.166, 4.201], [0.192, 2.67, 1.817], [7.898, 5.81, 1.213], [3.24, 4.839, 6.703], [9.784, 2.608, 5.13], [2.33, 8.557, 2.346], [1.118, 10.5, 5.55]], "N": [[9.075, 5.146, 6.964], [6.758, 9.315, 9.29], [7.713, 6.684, 5.491], [4.873, 0.681, 5.169], [9.971, 0.145, 8.762], [2.225, 5.254, 10.603], [10.356, 7.559, 6.029], [3.419, 8.718, 8.978], [5.975, 6.942, 10.682], [4.141, 0.397, 10.576], [0.262, 7.327, 1.668], [10.364, 6.108, 4.017], [1.671, 5.034, 2.534], [4.104, 8.823, 4.388], [2.079, 6.473, 8.063], [1.914, 0.168, 9.512], [1.523, 3.984, 5.204], [8.692, 7.781, 10.656], [6.135, 4.836, 7.154], [3.827, 6.663, 1.872]], "O": [[10.788, 9.447, 10.791], [6.312, 7.816, 2.332], [7.404, 6.886, 8.338], [7.257, 3.372, 0.963], [1.946, 1.339, 1.327], [8.656, 2.582, 3.204], [6.64, 9.792, 4.069], [8.48, 4.277, 9.584], [10.835, 2.158, 10.501], [2.499, 1.517, 6.135], [4.129, 0.233, 7.809], [7.491, 0.549, 7.531], [4.29, 6.847, 6.309], [3.964, 4.077, 0.945], [0.692, 8.904, 4.042], [2.348, 8.682, 6.433], [4.32, 8.995, 1.108], [7.05, 4.791, 3.045], [9.702, 2.65, 7.996], [0.729, 8.988, 8.258], [5.983, 2.337, 3.156], [9.774, 0.356, 5.939], [5.883, 9.394, 6.529], [3.333, 2.384, 3.819], [4.598, 2.714, 7.128], [4.262, 4.503, 8.964], [0.196, 6.995, 9.887], [8.336, 1.668, 10.117], [0.759, 1.592, 4.205], [2.797, 2.599, 9.837], [9.925, 4.778, 1.581], [2.083, 6.796, 4.701], [0.211, 4.691, 8.835], [4.382, 0.379, 2.498], [8.468, 9.283, 7.148], [8.58, 9.354, 2.452], [3.852, 4.993, 4.408], [6.229, 2.917, 9.321], [6.46, 10.334, 1.348]], "Si": [[5.284, 9.833, 5.044], [3.362, 7.819, 5.464], [7.2, 7.758, 9.824], [3.357, 4.019, 10.267], [0.045, 5.803, 2.351], [5.486, 3.695, 8.113], [2.294, 5.043, 4.125], [9.843, 1.734, 9.388], [4.082, 1.265, 6.588], [3.522, 10.361, 9.18], [6.905, 9.806, 7.724], [4.681, 1.512, 3.629], [9.364, 6.248, 5.492], [10.337, 7.83, 0.29], [9.04, 0.003, 7.318], [9.596, 4.267, 8.325], [1.239, 5.858, 9.375], [2.936, 5.367, 1.371], [2.179, 8.146, 8.02], [2.014, 2.433, 4.784], [0.48, 7.436, 4.688], [7.412, 5.857, 6.974], [5.078, 7.497, 1.158], [0.51, 10.142, 9.397], [7.274, 3.245, 2.683], [2.544, 1.234, 10.722], [7.534, 3.078, 10.25], [7.003, 9.303, 2.544], [4.821, 10.545, 1.089]]}}, "run_times": ["melt and quench on the learned potential PET-MAD-S 1.6 (with VASP's single points, to correct its pressure), 6 runs (96 to 104 atoms): 5,140 to 7,930 s each on 4 vCPUs (AMD EPYC).", "r²SCAN+rVV10 relaxation in VASP, 6 runs (96 to 104 atoms): 212 to 622 s each on 16 vCPUs (AMD EPYC, Intel Xeon).", "r²SCAN response to a field in VASP, 4 runs (96 to 104 atoms): 762 to 2,087 s each on 16 vCPUs (AMD EPYC, Intel Xeon).", "r²SCAN+rVV10 force constants in VASP, 4 runs (96 to 104 atoms): 599 to 1,111 s each on 16 vCPUs (AMD EPYC, Intel Xeon).", "r²SCAN+rVV10 elastic constants in VASP, 6 runs (96 to 104 atoms): 838 to 1,566 s each on 16 vCPUs (AMD EPYC, Intel Xeon).", "HSE06 levels in VASP, 4 runs (96 to 104 atoms): 146 to 227 s each on 16 vCPUs (AMD EPYC).", "r²SCAN optical spectrum in VASP, 4 runs (96 to 104 atoms): 575 to 760 s each on 16 vCPUs (AMD EPYC, Intel Xeon)."]}